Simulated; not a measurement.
{"material": "amorphous Si₉₄B₆ oxide", "family": "silicate glasses and oxynitrides", "design": {"base": "Si", "second": "B", "second_percent": 6, "third": null, "third_percent": 0, "fourth": null, "fourth_percent": 0, "nitrogen": 0}, "nominal_atomic_percent": {"B": 2.02, "O": 66.33, "Si": 31.65}, "method": "One cell of this glass, which learned potentials quenched from the melt and DFT then relaxed. One cell's values scatter about the glass's. Springs kept the hot anions from pairing. So fast a quench leaves more disorder than a real glass has, and the composition may really crystallise or unmix. VASP then calculated the cells in r²SCAN+rVV10 at one k-point, without spin. A cell counts as relaxed if no force is over 0.15 eV/Å. A learned potential proposes how the ions follow a strain or a field, and directions in which it slides are pinned. That can leave one cell's modulus a fifth too high. The moduli are Voigt's averages, an upper bound. Neighbours are counted within 1.32 times the cation's usual distance to its three nearest anions, and their means are over the cations. The mean bond length averages each kind of bond's median. The formation energy is from the elements' crystals and molecules, whose runs had their own cutoff and k-meshes, with no correction. The electrons' responses are plain r²SCAN's. The spectrum is of independent electrons on a finer mesh, with the empty bands raised by HSE06's shift. Tauc's line is fitted where α is 30,000 to 200,000 per cm, and no gap is given where it ends well below the cells' lowest transitions. The index is at 633 nm, from ε∞ in a finite field, with that spectrum's dispersion.", "check_against_measurements": {"summary": "Against measurements on dense films and bulk glasses of oxides and oxynitrides, this method's mean error, and its root-mean-square error in a change, were: density 1% low and 5% (45 cases); Young's modulus 18% low and 21% (29 cases); index 1% high and 3% (34 cases); dielectric constant κ 3% low and 37% (76 cases); Tauc gap 13% low and 23% (31 cases, and 1 with no value). Over amorphous materials of all sorts, they were 1% high and 2% for 50 bond lengths, and 1% high and 13% for 53 coordination numbers. No formation energy or thermal conductivity was compared.", "properties": {"density": {"bar": "met", "least_change_taken_as_resolved": "12%"}, "Young's modulus": {"bar": "missed, with an error in a change of 21% (23% among films), against a bar of 11% and 64% for predicting no change", "least_change_taken_as_resolved": "26%"}, "refractive index": {"bar": "missed, with an error in a change of 4.1% among films, against a bar of 3.5% and 19% for predicting no change", "least_change_taken_as_resolved": "7%"}, "dielectric constant κ": {"bar": "missed, with an error in a change of 37% (45% among films), against a bar of 15% and 90% for predicting no change", "least_change_taken_as_resolved": "57%"}, "Tauc gap": {"bar": "missed, with an error in a change of 23%, against a bar of 9% and 39% for predicting no change", "least_change_taken_as_resolved": "26%"}, "mean bond length": {"bar": "missed, with an error in a change of 2.7% among films, against a bar of 2% and 22% for predicting no change", "least_change_taken_as_resolved": "4%"}, "mean coordination number": {"bar": "missed, with an error in a change of 13% (15% among films), against a bar of 10% and 69% for predicting no change", "least_change_taken_as_resolved": "17%"}}}, "atoms_in_the_cell": {"B": 2, "O": 67, "Si": 32}, "density_g_per_cm3": 2.25, "youngs_modulus_gpa": 57.488, "mean_coordination": 3.941, "mean_bond_length_angstrom": 1.608, "formation_energy_ev_per_atom": -2.923, "static_dielectric_constant": 3.939, "refractive_index": 1.474, "tauc_gap_ev": 8.118, "bulk_modulus_gpa": 46.566, "shear_modulus_gpa": 22.209, "electronic_dielectric_constant": 2.151, "hse06_gap_between_levels_at_gamma_ev": 7.173, "failures": [], "structure_from_the_learned_potential": {"cubic_cell_side_angstrom": 11.382, "positions_angstrom": {"B": [[10.697, 5.551, 8.916], [1.008, 5.757, 4.617]], "O": [[0.446, 8.853, 9.519], [4.936, 8.128, 5.355], [3.234, 9.27, 3.738], [5.061, 0.895, 8.782], [7.35, 8.125, 4.675], [2.281, 6.142, 0.96], [1.651, 4.66, 5.096], [10.029, 4.712, 9.753], [7.191, 10.787, 8.827], [0.333, 6.304, 9.4], [7.605, 3.148, 5.388], [3.668, 5.816, 3.12], [7.159, 1.62, 10.228], [5.355, 4.178, 11.375], [2.488, 2.867, 6.537], [9.411, 9.424, 8.622], [6.964, 8.252, 8.871], [10.257, 5.61, 7.619], [5.853, 10.044, 3.471], [9.615, 5.187, 0.979], [6.476, 5.889, 9.706], [5.457, 1.376, 3.668], [10.408, 10.774, 10.646], [9.977, 8.87, 4.036], [5.995, 5.876, 4.42], [3.048, 1.514, 4.465], [8.782, 6.955, 2.771], [2.957, 10.467, 8.487], [0.231, 6.451, 5.481], [2.076, 3.846, 2.173], [1.079, 6.081, 3.3], [2.348, 1.317, 8.912], [2.487, 5.006, 7.936], [4.756, 6.795, 0.166], [0.903, 9.457, 2.59], [2.554, 7.534, 10.255], [9.142, 6.797, 5.504], [4.782, 10.797, 5.429], [8.166, 9.471, 10.926], [5.312, 2.043, 6.112], [9.851, 9.712, 1.613], [2.914, 11.164, 1.942], [0.297, 3.769, 0.223], [2.005, 1.789, 0.504], [7.04, 2.518, 1.251], [7.26, 0.478, 5.269], [8.278, 4.467, 3.139], [1.741, 0.359, 6.427], [0.104, 2.074, 2.234], [2.071, 7.558, 7.762], [4.468, 1.949, 1.206], [5.51, 4.052, 2.555], [0.182, 11.082, 8.319], [3.765, 0.083, 10.89], [4.545, 6.985, 8.403], [3.669, 5.822, 6.131], [8.518, 0.419, 0.792], [3.072, 8.64, 1.2], [9.458, 2.217, 3.838], [4.262, 3.795, 4.682], [0.475, 1.978, 4.849], [9.935, 4.366, 5.276], [7.111, 5.85, 0.999], [7.348, 1.731, 7.653], [10.731, 11.318, 3.574], [6.589, 6.632, 6.902], [9.278, 2.778, 11.289]], "Si": [[6.243, 7.159, 5.391], [4.633, 9.456, 4.496], [10.786, 10.031, 9.258], [1.33, 7.563, 9.218], [6.673, 0.915, 8.878], [4.884, 4.952, 3.719], [5.967, 0.002, 4.407], [10.741, 9.827, 2.961], [8.02, 1.83, 0.188], [2.655, 4.471, 6.365], [10.149, 4.133, 11.256], [3.303, 0.894, 0.829], [6.936, 1.867, 6.109], [3.639, 0.361, 9.309], [10.897, 1.533, 3.627], [8.405, 5.601, 1.97], [2.501, 9.64, 2.338], [4.492, 2.185, 4.71], [7.924, 9.451, 9.308], [9.228, 10.432, 0.33], [3.255, 6.453, 7.602], [1.883, 1.705, 5.566], [1.716, 0.085, 8.004], [2.268, 5.437, 2.392], [5.553, 3.137, 1.236], [5.934, 5.701, 11.248], [1.117, 2.877, 1.281], [8.812, 3.586, 4.39], [3.209, 7.294, 0.311], [10.245, 5.772, 6.029], [8.852, 7.715, 4.203], [6.166, 6.913, 8.462]]}}, "structure_relaxed_by_dft": {"cubic_cell_side_angstrom": 11.371, "positions_angstrom": {"B": [[10.679, 5.557, 8.907], [0.996, 5.748, 4.605]], "O": [[0.457, 8.859, 9.519], [4.934, 8.127, 5.374], [3.229, 9.248, 3.746], [5.055, 0.901, 8.775], [7.344, 8.14, 4.684], [2.285, 6.124, 0.947], [1.654, 4.658, 5.084], [10.014, 4.723, 9.753], [7.177, 10.772, 8.79], [0.332, 6.31, 9.379], [7.589, 3.157, 5.386], [3.651, 5.819, 3.125], [7.153, 1.59, 10.24], [5.345, 4.159, 11.36], [2.483, 2.863, 6.526], [9.405, 9.409, 8.61], [6.961, 8.234, 8.866], [10.232, 5.614, 7.612], [5.843, 10.035, 3.478], [9.615, 5.185, 0.989], [6.475, 5.866, 9.692], [5.466, 1.389, 3.673], [10.393, 10.777, 10.626], [9.977, 8.857, 4.035], [5.995, 5.887, 4.402], [3.048, 1.526, 4.443], [8.752, 6.957, 2.768], [2.956, 10.448, 8.473], [0.226, 6.444, 5.476], [2.083, 3.831, 2.172], [1.055, 6.061, 3.28], [2.345, 1.315, 8.892], [2.496, 5.0, 7.927], [4.757, 6.778, 0.162], [0.908, 9.438, 2.585], [2.558, 7.526, 10.239], [9.121, 6.781, 5.491], [4.768, 10.797, 5.436], [8.148, 9.482, 10.91], [5.302, 2.044, 6.118], [9.852, 9.684, 1.6], [2.924, 11.139, 1.949], [0.306, 3.764, 0.213], [1.996, 1.767, 0.509], [7.032, 2.516, 1.266], [7.253, 0.48, 5.285], [8.262, 4.465, 3.14], [1.754, 0.352, 6.404], [0.09, 2.089, 2.23], [2.071, 7.559, 7.745], [4.461, 1.938, 1.218], [5.486, 4.053, 2.555], [0.181, 11.073, 8.292], [3.756, 0.077, 10.876], [4.545, 6.978, 8.394], [3.665, 5.83, 6.111], [8.531, 0.425, 0.819], [3.083, 8.619, 1.204], [9.437, 2.211, 3.838], [4.263, 3.806, 4.695], [0.47, 1.97, 4.841], [9.932, 4.36, 5.264], [7.102, 5.829, 0.995], [7.345, 1.748, 7.66], [10.721, 11.306, 3.549], [6.586, 6.608, 6.894], [9.265, 2.782, 11.284]], "Si": [[6.242, 7.16, 5.39], [4.623, 9.449, 4.507], [10.777, 10.028, 9.24], [1.333, 7.565, 9.204], [6.666, 0.915, 8.875], [4.874, 4.961, 3.72], [5.962, 0.006, 4.413], [10.736, 9.808, 2.952], [8.017, 1.827, 0.206], [2.659, 4.468, 6.352], [10.143, 4.132, 11.249], [3.302, 0.88, 0.833], [6.928, 1.876, 6.117], [3.636, 0.358, 9.296], [10.877, 1.532, 3.618], [8.395, 5.597, 1.97], [2.506, 9.617, 2.342], [4.492, 2.195, 4.711], [7.914, 9.444, 9.29], [9.222, 10.424, 0.332], [3.256, 6.452, 7.587], [1.882, 1.702, 5.549], [1.718, 0.079, 7.982], [2.26, 5.426, 2.383], [5.543, 3.128, 1.244], [5.93, 5.68, 11.232], [1.119, 2.87, 1.275], [8.798, 3.584, 4.387], [3.213, 7.279, 0.304], [10.229, 5.767, 6.025], [8.838, 7.716, 4.2], [6.166, 6.896, 8.452]]}}, "run_times": ["melt and quench on the learned potential PET-MAD-S 1.6, 6 runs (101 atoms): 6,610 to 9,599 s each on 4 vCPUs (AMD EPYC).", "r²SCAN+rVV10 relaxation in VASP, 6 runs (101 atoms): 222 to 418 s each on 16 vCPUs (AMD EPYC, Intel Xeon).", "r²SCAN response to a field in VASP, 4 runs (101 atoms): 760 to 2,223 s each on 16 vCPUs (AMD EPYC, Intel Xeon).", "r²SCAN response to a field in VASP (again, by damped steps, as the Born charges had missed their sum rule), 2 runs (101 atoms): 896 to 1,574 s each on 16 vCPUs (AMD EPYC, Intel Xeon).", "r²SCAN+rVV10 force constants in VASP, 4 runs (101 atoms): 462 to 653 s each on 16 vCPUs (Intel Xeon).", "r²SCAN+rVV10 elastic constants in VASP, 5 runs (101 atoms): 602 to 903 s each on 16 vCPUs (AMD EPYC, Intel Xeon).", "HSE06 levels in VASP, 4 runs (101 atoms): 121 to 210 s each on 16 vCPUs (AMD EPYC, Intel Xeon).", "r²SCAN optical spectrum in VASP, 4 runs (101 atoms): 443 to 631 s each on 16 vCPUs (AMD EPYC, Intel Xeon).", "r²SCAN+rVV10 elastic constants in VASP, with no result: 966 s on 16 vCPUs (AMD EPYC)."]}